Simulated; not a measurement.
{"formula": "SnO(SeO3)", "space_group": "Ima2", "property": "lattice thermal conductivity", "of": {"temperature_K": 300}, "method": {"name": "the phonons' Boltzmann equation with three-phonon, four-phonon and isotope scattering, and wave-like tunnelling between branches, on forces from r²SCAN", "program": "The DFT code, and phono3py 4.13, with our own scripts for the force constants, the four-phonon rates and the isotopes' scattering", "known_error": "In our test of r²SCAN near 300 K on 44 crystals that are bonded in three dimensions, it lay typically 13% above single crystals' measured values and 50% above polycrystals', and one in ten was off by a factor of 2. Our first tests had four-phonon rates from the quartic constants alone. With this record's method, on r²SCAN's or r²SCAN+rVV10's forces from the DFT code, 68 crystals' conductivities near 300 K lay a median of 12% above their measured values, and missed them by a factor of 1.3 on average. Most of those have no molecular ion."}, "notes": ["The crystal is taken as perfectly ordered, and any mixing of its elements on one kind of site, as in a solid solution, would usually lower the conductivity, and greatly if their masses differ widely.", "The conductivity is a mean over directions, for the perfect lattice as it is at 0 K, whether or not that survives to this temperature.", "The force constants were fitted to the forces in 118 randomly displaced supercells, with Born charges found by perturbation theory with r²SCAN.", "The strongest bonds set the cubic forces' share, which says little of a loosely held atom.", "The carriers' medians are weighted by the heat that each mode carries, and that of the free path needn't be the product of the other two. These medians follow whichever modes still carry the heat, so more scattering can raise them.", "The carriers' speed along a direction is only its part that way, and the figures that name no direction are of the mean.", "Branches are counted from the lowest at each wavevector.", "The phonons' mesh has 702 wavevectors, and a listed mode's share of the heat is that of all its equivalent wavevectors together. The modes nearest Γ also stand for the longer waves that the mesh misses, so their shares, and those of the lowest frequencies, depend on the mesh. The four-phonon rates are sampled at random, so the lifetime and share of a mode that is scattered mostly that way can be far off.", "Tunnelling between branches is in the conductivity, and is left out of the shares of the heat and of the medians.", "An element's sites are numbered in the order in which the structure lists them.", "Wavevectors q are in the reciprocal axes of the conventional cell. After ≡ comes the shortest equivalent one.", "The values leave out spin–orbit coupling.", "The remaining notes are on the crystal's structure and ground state.", "The gap in r²SCAN is typically 20 to 30% too narrow, by our tests."], "values": {"conductivity_W_per_m_K": 2.5, "conductivity_by_axis_W_per_m_K": {"a": 3.6, "b": 1.4, "c": 2.5}, "isotopically_pure_conductivity_W_per_m_K": 2.5, "conductivity_in_100_nm_grains_W_per_m_K": 2.1, "conductivity_by_axis_within_one_100_nm_grain_W_per_m_K": {"a": 3.0, "b": 1.2, "c": 2.0}, "frequency_below_which_heat_is_carried_in_100_nm_grains_cm-1": {"50%": 70, "90%": 387}, "percent_of_heat_by_the_lowest_three_branches_in_100_nm_grains": 55, "lattice_thermal_diffusivity_mm2_per_s": 1.2, "isochoric_heat_capacity_MJ_per_m3_K": 2.14, "heat_carriers": {"median_free_path_nm": null, "median_speed_km_per_s": 2.3, "median_lifetime_ps": null, "percent_of_heat_capacity_that_carries_half_the_heat": null}, "heat_carriers_along_the_best_direction": {"median_speed_km_per_s": 2.3, "median_lifetime_ps": null, "percent_of_heat_capacity_that_carries_half_the_heat": null}, "heat_carriers_along_the_worst_direction": {"median_speed_km_per_s": 1.6, "median_lifetime_ps": null, "percent_of_heat_capacity_that_carries_half_the_heat": null}, "frequency_below_which_heat_is_carried_cm-1": {"50%": 53, "90%": 311}, "percent_of_heat_by_frequency_cm-1": {"0 to 100": 68, "100 to 200": 19, "200 to 300": 3, "300 to 400": 3, "400 to 500": 1, "500 to 600": 1, "600 to 700": 2, "over 700": 3}, "percent_of_heat_by_branch": {"1": 22, "2": 27, "3": 13, "4": 5, "5": 2, "6": 2, "7 to 36": 28}, "modes_that_carry_the_most_heat": [{"branch": 3, "at": "q = (1/9, 0, 0)", "equivalent_wavevectors": 2, "frequency_cm-1": 38, "speed_km_per_s": 6.5, "lifetime_ps": null, "percent_of_heat": null}, {"branch": 2, "at": "q = (1/9, 0, 0)", "equivalent_wavevectors": 2, "frequency_cm-1": 13, "speed_km_per_s": 2.2, "lifetime_ps": null, "percent_of_heat": null}, {"branch": 1, "at": "q = (0, 0, 1/13)", "equivalent_wavevectors": 2, "frequency_cm-1": 12, "speed_km_per_s": 1.9, "lifetime_ps": null, "percent_of_heat": null}, {"branch": 2, "at": "q = (1/9, 0, 2/13)", "equivalent_wavevectors": 4, "frequency_cm-1": 44, "speed_km_per_s": 4.8, "lifetime_ps": null, "percent_of_heat": null}, {"branch": 2, "at": "q = (1/9, 0, 1/13)", "equivalent_wavevectors": 4, "frequency_cm-1": 32, "speed_km_per_s": 3.8, "lifetime_ps": null, "percent_of_heat": null}, {"branch": 2, "at": "q = (1/9, 1/3, 1/13)", "equivalent_wavevectors": 8, "frequency_cm-1": 36, "speed_km_per_s": 3.3, "lifetime_ps": null, "percent_of_heat": null}, {"branch": 3, "at": "q = (1/9, 0, 1/13)", "equivalent_wavevectors": 4, "frequency_cm-1": 42, "speed_km_per_s": 5.4, "lifetime_ps": null, "percent_of_heat": null}, {"branch": 2, "at": "q = (1/9, 1/3, 2/13)", "equivalent_wavevectors": 8, "frequency_cm-1": 47, "speed_km_per_s": 3.8, "lifetime_ps": null, "percent_of_heat": null}], "heat_capacity_weighted_anharmonic_linewidth_percent_of_frequency": 3.8, "cubic_forces_at_classical_thermal_displacements_percent_of_harmonic": 14, "four_phonon_percent_of_heat_carrying_phonons_scattering": 22, "tunnelling_percent_of_conductivity": 11}, "structure": {"cell": {"a": 6.572, "b": 13.379, "c": 3.964}, "sites": [["Sn", "4b", 0.25, 0.1523, 0], ["Se", "4b", 0.25, 0.6145, 0.3028], ["O", "4b", 0.25, 0.0117, 0.7838], ["O", "4b", 0.25, 0.1911, 0.5015], ["O", "8c", 0.0583, 0.6394, 0.5833]], "relaxed_in": "r²SCAN", "starting_structure": "a calculated one from the Open Quantum Materials Database"}, "ground_state": {"method": "r²SCAN", "program": "dft", "energy_above_hull_meV_per_atom": 72, "magnetic_order": "none"}, "notes_on_the_results": {"notes": ["The isotopes' scattering is by Tamura's formula, with each atom's density of modes from our own sum over 27,777 wavevectors, in place of phono3py's widths.", "The four-phonon rates are our own sum of the golden rule. Beside the quartic constants, their amplitude has the cubic ones in second order, which cancel much of the quartic term where stiff bonds swing.", "Resonances, which the three-phonon rates already count, are subtracted from the four-phonon ones, and a rate that then falls below zero is set to zero.", "The mean conductivity may not be converged, since in the relaxation-time approximation it changes by 17% between a coarser mesh of phonons and this one.", "The conductivity along b may not be converged, since the mesh of phonons has no more wavevectors along b than the coarser one that checks it.", "The value along a is rough, since in the relaxation-time approximation it changes by 40% between a coarser mesh of phonons and this one.", "In a piezoelectric crystal single modes' lifetimes are sensitive to the dynamical quadrupoles, which are left out. So the listed modes have no lifetimes or shares of the heat, and only the speed is given for the carriers.", "The conductivity would be 30% higher without four-phonon scattering, and 1% lower in the relaxation-time approximation.", "Our own correction for the longest sound waves, which phono3py's mesh samples poorly, gives 9% of the conductivity.", "The grains' walls are taken to scatter every phonon. The conductivity in grains includes 0.28 W/(m K) of tunnelling, which was calculated again with the walls' scattering added to the modes' widths. The values by axis within one grain include tunnelling.", "Tunnelling isn't calculated again for the mean values without four-phonon scattering and with one isotope of each element, but is held at 0.27 W/(m K).", "By the fitted force constants, the lowest optical mode at Γ is 51 cm⁻¹, with 52% of its kinetic energy on O (37% on O3 and 13% on O1), 29% on Sn and 18% on Se; and the lowest mode of the waves that double the cell, at the zone-boundary point q = (0, 0, 1) ≡ (0, 1, 0), is 30 cm⁻¹, moving the atoms mostly along c, with 47% of its kinetic energy on Sn, 27% on Se and 26% on O (19% on O3). Under 40 cm⁻¹ the fit can be off by tens of cm⁻¹, and can hide a weak instability. A mode can be low because its atoms are heavy, so these shares needn't show which atom is held most loosely.", "A separate calculation of its harmonic spectrum, by frozen waves, found no imaginary mode at its own wavevectors."]}, "run_times": {"this_property": ["Drawing of randomly displaced supercells: 2 s on 4 vCPUs (Intel Xeon).", "r²SCAN single point, 114 runs: from 13 s (36 atoms, 4 k-points) to 53 s (48 atoms, 2×2×2 k-mesh) on 4 vCPUs (Intel Xeon), summing to 55 min.", "r²SCAN single point, 8 runs: from 5 s (60 atoms, 6 k-points) to 21 s (60 atoms, 2×2×2 k-mesh) on 16 vCPUs, summing to 97 s.", "r²SCAN DFPT permittivity and Born charges with their ground state (12 atoms, 48 k-points, further k-points of its own for the field's response): 14 s on 16 vCPUs (Intel Xeon).", "phono3py and our own script, phonon Boltzmann transport with three-phonon scattering and randomly sampled four-phonon processes, after a fit of force constants to given forces (12 atoms, 702 three-phonon q-points): 11 min on 16 vCPUs (AMD EPYC).", "Together these used 7.2 vCPU-hours."]}}